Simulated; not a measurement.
{"formula": "RbInGa2Cl8", "space_group": "P-3", "property": "refractive index and optical absorption", "method": {"name": "r²SCAN+rVV10 by independent particles, moved to HSE06's gap, without excitons, local fields, phonons or spin–orbit coupling", "program": "dft", "known_error": "In our tests on 54 crystals with direct gaps over 1.2 eV, it missed the refractive index measured below the gap by 3% on average, while Abbe numbers were about a quarter too high, and absorption near the edge was often only half the measured."}, "notes": ["The onsets rest on HSE06's gap, which is too narrow in such halides, and leave out excitons, which lower a real edge and so take back part of that error. In our tests on five, that gap lay from 1.5 eV under the measured edge of absorption to 0.3 above it.", "The remaining notes are on the crystal's structure and ground state.", "The gap of a halide in r²SCAN+rVV10 is typically 25 to 35% too narrow, by our tests."], "structure": {"cell": {"a": 6.365, "c": 10.41}, "sites": [["Rb", "1a", 0, 0, 0], ["In", "1b", 0, 0, 0.5], ["Ga", "2d", "1/3", "2/3", 0.2147], ["Cl", "2d", "1/3", "2/3", 0.0054], ["Cl", "6g", 0.005, 0.3441, 0.2811]], "relaxed_in": "r²SCAN+rVV10", "starting_structure": "a calculated one from the Alexandria database"}, "values": {"refractive_index_at_long_wavelengths": 1.74, "electronic_permittivity": 3.02, "refractive_index_at_589_nm": 1.78, "refractive_index_at_589_nm_by_polarisation": {"across c": 1.76, "along c": 1.8}, "birefringence_at_long_wavelengths": 0.031, "birefringence_at_589_nm": 0.035, "abbe_number": 27, "onset_of_direct_absorption_at_1_per_μm_eV": 4.54, "onset_above_band_gap_eV": 0.02, "onset_of_direct_absorption_at_10_per_μm_eV": 4.84, "direct_absorption_at_589_nm_per_μm": 0, "efficiency_of_an_ideal_solar_cell_0.5_μm_thick_by_direct_absorption_percent": 0.0}, "ground_state": {"method": "r²SCAN+rVV10", "program": "dft", "energy_above_hull_meV_per_atom": 26, "magnetic_order": "none"}, "notes_on_the_results": {"notes": ["Every transition is moved up by 0.63 eV, which makes the least direct gap 4.51 eV, as in HSE06. That is also its band gap.", "The transition across r²SCAN+rVV10's least direct gap, at A, is allowed: its Kane energy 2|p|²/m is 2.47 eV, as a mean over polarisations (0.00 across c and 7.4 along c).", "Some polarisation reaches 1 per μm at 4.51 eV, and at 4.81 eV all of them do, a spread of 0.30 eV. By axis, it is first reached at 4.81 eV across c and 4.51 eV along c.", "Up to 12 eV, the mean ε₂, smoothed by 0.1 eV, has peaks of 2.5 at 5.0 eV, 2.7 at 6.3 eV, 3.8 at 9.2 eV and 3.4 at 11.4 eV."]}, "run_times": {"this_property": ["HSE06 single point with band energies (12 atoms, 18 k-points, bands at 5 k-points): 20 s on 16 vCPUs (Intel Xeon).", "r²SCAN+rVV10 single point with independent-particle optics (12 atoms, 48 k-points, 117 bands, k·p interpolation between the k-points): 43 s on 4 vCPUs (Intel Xeon).", "r²SCAN+rVV10 single point with independent-particle optics (12 atoms, 48 k-points, 1 k-point for the optics, 31 empty bands): 35 s on 4 vCPUs (Intel Xeon).", "Together these used 11 vCPU-minutes."]}}